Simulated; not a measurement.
{"what": "The passage of one Sn atom through monolayer 1H-WS₂ with two S vacancies, one in each face and as close as they can be.", "series": ["Metals through monolayer 1H-WS₂ with two S vacancies, one in each face and as close as they can be (the metal changes)", "Sn through openings in monolayer 1H-WS₂ (the opening changes)", "Sn through sheets with two chalcogen vacancies, one in each face and as close as they can be (the sheet changes)"], "method": "Plane-wave PAW DFT in our DFT code, with a smooth cutoff about 330 eV, Gaussian smearing of 0.01 eV, a dipole correction and a search for lower electronic states at each minimum and top. Structures, and every value that names no other method, are from r²SCAN+rVV10 on Γ alone, at its own lattice constant. The values of HSE06+rVV10, rev-vdW-DF2, RPBE are single points at those structures, and not their own minima or saddles. HSE06's rVV10 has our DFT code's own fitted damping. RPBE has no dispersion. Each value under energies includes the change that r²SCAN+rVV10 gave on a Γ-centred 3×3 k-mesh. The periodic cell is neutral, with one guest, and the sheet free-standing, with no substrate, metal film or field. Energies are static, with no zero-point or thermal terms, and with collinear spin and no spin–orbit coupling.", "search": "The learned potential PET-MAD-S 1.6 proposed the structures: it dropped the atom on up to ten spots of each face (or of one, where they're alike) and put it at 16 random places in the sheet, all within 2.4 Å of the defect's middle, and relaxed 6 ways through, of which 3 had their minima relaxed in DFT. The minima and tops given here were then relaxed in r²SCAN+rVV10, with every atom free and the cell fixed, the tops by a climbing elastic band. The atom was also dropped into the widest channel in r²SCAN+rVV10 itself. The path is the lowest over all those hops, which may be joined through copies by symmetry. Hops that looked far lower than the highest weren't climbed. No path was tried on which the atom stays behind in place of one of the sheet's, so a lower route may exist.", "lab_check": "The barriers are unchecked, as we found no measured one for a metal's passage through a known opening. Against related measurements, mostly on supported sheets or bulk crystals, r²SCAN+rVV10 missed two of our marks. Taking a top under the free atom's energy plus 0.3 eV as passable, it gave 4 of 5 reported outcomes (3 of them inferred with DFT's help), but not the only one that was blocked, Au at bilayer silica. For K on graphene it gave a binding 46% (0.46 eV) stronger, and a height just over 7% lower, than those on graphite, against marks of 25% and 7%. It met our marks on 6 bond lengths in graphene's holes (1.2% off on average; 4 are EXAFS fits of N-doped carbon powders) and on adatoms' sites and magnetism (5 of 6 right, but not Co's site).", "known_errors": "The search can miss a lower path or minimum. A second one, with other random starts and twice the effort, moved 5 of 58 random cases' barriers by over 0.1 eV: one down by 0.4 eV (53%), and four up by 8 to 14%. Another learned potential led DFT to a barrier over 0.1 eV lower in 2 of 27 (by 4 to 5%), and to such a deeper minimum in 1 of 28 (by 7% of its binding). Cells about twice as large moved 10 barriers by 0.05 eV on average (1.5% of their mean, but 45% of the smallest), and their binding energies by up to 7%, though the cases that depend most on the k-mesh weren't among them. In 4 cases VASP, on the same structures, differed by up to 0.02 eV in the barrier (at most 8%) and up to 0.13 eV in the binding energy (29% of that one).", "definitions": "A minimum counts if the guest has pulled none of the sheet's atoms from its place and lies within 3.2 Å of the defect's axis, or else only where no other was found. A landing is the lowest such one that an atom dropped from that side relaxed into, which can lie within the sheet, or at which the proposed paths stopped at over 2.1 Å from the middle on that side, if the way from there has the same top. A barrier is the path's top over that landing, so it leaves out the energy to get away again afterwards. The binding energy is the free atom's and the empty sheet's, less that of the deepest minimum that counts, which needn't lie on the path. A height is over the sheet's middle plane, as that lies about the atom. The solid metal is β-Sn.", "empty_sheet": {"cell": "W27S52", "unstrained_lattice_constant_A": 3.17, "faces_are_alike": true, "widest_straight_channel_radius_to_the_nuclei_A": 1.73, "cell_moment_muB": {"r²SCAN+rVV10": 0.0, "HSE06+rVV10": 0.0, "rev-vdW-DF2": 0.0, "RPBE": 0.0}, "highest_filled_and_lowest_empty_level_from_the_upper_vacuum_eV": {"r²SCAN+rVV10": [-5.91, -4.51], "HSE06+rVV10": [-6.18, -4.34]}, "about": "This is the lowest form that was found from starts near the plain cut. One whose atoms have hopped to other sites could be lower.", "largest_move_as_the_opening_relaxed_A": 0.19}, "free_atom_moment_muB": {"r²SCAN+rVV10": 2.0, "HSE06+rVV10": 2.0, "rev-vdW-DF2": 2.0, "RPBE": 2.0}, "energies": {"barrier_from_above_eV": {"r²SCAN+rVV10": 4.41, "HSE06+rVV10": 4.1, "rev-vdW-DF2": 4.6, "RPBE": 4.94}, "binding_energy_eV": {"r²SCAN+rVV10": 2.79, "HSE06+rVV10": 3.08, "rev-vdW-DF2": 2.8, "RPBE": 1.94}, "top_over_the_free_atom_eV": {"r²SCAN+rVV10": 1.61, "HSE06+rVV10": 1.02, "rev-vdW-DF2": 1.8, "RPBE": 3.0}, "deepest_minimum_over_the_solid_metal_eV": {"r²SCAN+rVV10": 0.6}, "top_over_the_solid_metal_eV": {"r²SCAN+rVV10": 5.0}, "deepest_minimum_over_an_adatom_on_the_perfect_sheet_eV": {"r²SCAN+rVV10": -1.78, "HSE06+rVV10": -2.1, "rev-vdW-DF2": -1.77, "RPBE": -1.47}, "top_over_an_adatom_on_the_perfect_sheet_eV": {"r²SCAN+rVV10": 2.63, "HSE06+rVV10": 2.0, "rev-vdW-DF2": 2.83, "RPBE": 3.47}}, "agreement": {"barrier_from_above": "The 4 functionals span 0.84 eV (19% of r²SCAN+rVV10's value), and agree on the sign.", "binding_energy": "The 4 functionals span 1.14 eV (41% of r²SCAN+rVV10's value), and agree on the sign.", "top_over_the_free_atom": "The 4 functionals span 1.98 eV (123% of r²SCAN+rVV10's value), and agree on the sign."}, "rates": {"about": "log₁₀ of the passages a second of an atom at the upper landing, by Arrhenius's law with an assumed, and not calculated, attempt frequency of 10¹³ per second. It leaves out getting away on the far side, and the atom's leaving by easier ways.", "at_100_C": {"r²SCAN+rVV10": -46.6, "HSE06+rVV10": -42.4, "rev-vdW-DF2": -49.1, "RPBE": -53.7, "spread_in_decades": 11.3}, "at_400_C": {"r²SCAN+rVV10": -20.0, "HSE06+rVV10": -17.7, "rev-vdW-DF2": -21.4, "RPBE": -24.0, "spread_in_decades": 6.3}}, "landing_from_above": {"height_A": 2.44, "nearest_neighbours_A": {"W": [2.96, 2.96, 2.97]}, "guest_hirshfeld_moment_muB": 0.0, "guest_bader_charge_e": 0.53, "largest_move_of_a_sheet_atom_A": 0.14, "cell_moment_muB": {"r²SCAN+rVV10": 0.0, "HSE06+rVV10": 0.0, "rev-vdW-DF2": 0.0, "RPBE": 0.0}, "highest_filled_and_lowest_empty_level_from_the_upper_vacuum_eV": {"r²SCAN+rVV10": [-5.24, -4.67], "HSE06+rVV10": [-5.48, -4.53]}}, "top_of_the_path": {"height_A": -0.84, "nearest_neighbours_A": {"W": [2.56, 2.57, 2.57]}, "guest_hirshfeld_moment_muB": 0.0, "guest_bader_charge_e": 0.11, "sheet_bonds_opened": ["W–W from 2.84 to 4.58 Å", "W–W from 2.84 to 4.58 Å"], "sheet_bonds_made": ["S–W from 4.14 to 2.78 Å", "S–W from 4.14 to 2.56 Å"], "largest_move_of_a_sheet_atom_A": 1.51, "cell_moment_muB": {"r²SCAN+rVV10": 0.0, "HSE06+rVV10": 0.0, "rev-vdW-DF2": 0.0, "RPBE": 0.0}, "highest_filled_and_lowest_empty_level_from_the_upper_vacuum_eV": {"r²SCAN+rVV10": [-5.52, -4.82], "HSE06+rVV10": [-5.78, -4.68]}, "energy_of_bending_the_sheet_alone_eV": 5.88}, "path": {"about": "From above to below, in r²SCAN+rVV10, without the finer mesh. Energies count from the landing from above, and the images' include the smearing's entropy.", "steps": [{"minimum_eV": 0.0, "height_A": 2.44, "nearest_neighbours_A": {"W": [2.96, 2.96, 2.97]}}, {"hop": "climbed", "top_eV": 4.35, "images_height_A": [2.44, 2.16, 1.49, 0.7, 0.01, -0.84, -1.48, -2.22, -2.44], "images_eV": [0.0, 0.74, 3.34, 4.34, 4.28, 4.35, 3.39, 0.5, 0.0], "images_cell_moment_muB": [0, 0, 0, 0, 0, 0, 0, 0, 0], "its_dips_relaxed": [{"minimum_eV": 4.28, "height_A": -0.0, "nearest_neighbours_A": {"W": [2.51, 2.53, 2.53]}}]}, {"minimum_eV": 0.0, "height_A": -2.44, "nearest_neighbours_A": {"W": [2.96, 2.96, 2.97]}}], "crosses_this_far_from_the_axis_A": 0.8, "higher_paths_tops_eV": [5.11]}, "structures": {"about": "Cartesian positions in Å, from r²SCAN+rVV10, of the guest and of 24 of the sheet's atoms about its way.", "cell": [[14.265, 8.236, 0.0], [-14.265, 8.236, 0.0], [0.0, 0.0, 17.0]], "empty": ["W 3.12 -1.80 0.00", "W 1.42 0.82 0.00", "S 3.05 0.02 1.56", "S 3.05 0.02 -1.56", "W 4.71 0.92 0.00", "W -1.42 0.82 0.00", "W -3.15 3.62 0.00", "S -1.54 2.64 1.56", "S -1.54 2.64 -1.56", "W 0.00 3.60 0.00", "S 1.54 2.64 1.56", "S 1.54 2.64 -1.56", "W 3.15 3.62 0.00", "W -1.56 -4.54 0.00", "W -3.12 -1.80 0.00", "S -1.51 -2.65 1.56", "S -1.51 -2.65 -1.56", "W 1.56 -4.54 0.00", "W 0.00 -1.64 0.00", "S 1.51 -2.65 1.56", "S 1.51 -2.65 -1.56", "W -4.71 0.92 0.00", "S -3.05 0.02 1.56", "S -3.05 0.02 -1.56"], "landing_from_above": ["Sn 0.07 0.04 2.46", "W 3.14 -1.77 0.02", "W 1.54 0.89 0.02", "S 3.15 0.04 1.58", "S 3.12 0.01 -1.55", "W 4.75 0.93 -0.02", "W -1.48 0.71 0.03", "W -3.13 3.60 0.01", "S -1.51 2.61 1.57", "S -1.51 2.61 -1.53", "W 0.04 3.61 0.02", "S 1.61 2.70 1.58", "S 1.57 2.69 -1.55", "W 3.18 3.65 -0.02", "W -1.59 -4.56 0.00", "W -3.18 -1.83 0.01", "S -1.59 -2.71 1.58", "S -1.55 -2.68 -1.55", "W 1.55 -4.51 0.01", "W -0.12 -1.64 0.03", "S 1.50 -2.62 1.57", "S 1.50 -2.61 -1.53", "W -4.74 0.90 0.00", "S -3.14 -0.03 1.58", "S -3.10 -0.01 -1.55"], "top_of_the_path": ["Sn 0.59 0.34 -0.92", "W 3.18 -1.91 -0.08", "W 2.72 1.57 -0.22", "S 3.24 -0.06 1.46", "S 3.50 -0.17 -1.73", "W 5.06 0.67 -0.02", "W -1.80 0.81 -0.09", "W -3.18 3.62 0.00", "S -1.55 2.62 1.49", "S -1.65 2.72 -1.60", "W -0.06 3.71 -0.08", "S 1.57 2.83 1.46", "S 1.60 3.12 -1.73", "W 3.11 4.04 -0.02", "W -1.66 -4.59 0.01", "W -3.22 -1.86 -0.03", "S -1.65 -2.73 1.59", "S -1.70 -2.82 -1.65", "W 1.54 -4.57 0.00", "W -0.20 -1.96 -0.09", "S 1.49 -2.66 1.49", "S 1.53 -2.79 -1.60", "W -4.80 0.86 0.01", "S -3.19 -0.07 1.59", "S -3.29 -0.06 -1.65"]}, "run_times": ["relaxation with r²SCAN+rVV10 in our DFT code (3 atoms): 5 s on 8 vCPUs (AMD EPYC).", "starting structures, relaxed by the learned potential PET-MAD-S 1.6 (79 atoms): 45 s on 4 vCPUs (AMD EPYC).", "r²SCAN+rVV10 relaxations in our DFT code, with searches for lower electronic states, 19 runs (79 to 80 atoms): 65 to 335 s each on 16 vCPUs (AMD EPYC).", "a search for resting places and paths, by the learned potential PET-MAD-S 1.6 (80 atoms): 1,958 s on 8 vCPUs (AMD EPYC).", "r²SCAN+rVV10 climbing elastic band in our DFT code, with a search for lower electronic states at its top, 3 runs (80 atoms): 472 to 516 s each on 16 vCPUs (AMD EPYC).", "single points in our DFT code, with searches for lower electronic states, by r²SCAN+rVV10, rev-vdW-DF2, RPBE, 4 runs (1 to 80 atoms): 109 to 622 s each on 16 vCPUs (AMD EPYC).", "HSE06+rVV10 single point in our DFT code, started from r²SCAN+rVV10's, with searches for lower electronic states, 4 runs (1 to 80 atoms): 22 to 36 s each on one H200.", "single points in our DFT code, with searches for lower electronic states, by r²SCAN+rVV10 (79 atoms): 157 s on 16 vCPUs (AMD EPYC).", "r²SCAN+rVV10 relaxation of the solid metal in our DFT code (2 atoms): 19 s on 8 vCPUs (AMD EPYC)."]}